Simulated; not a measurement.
{"formula": "CaMg2Cu", "space_group": "Cmcm", "property": "relaxed structure and formation energy", "method": {"name": "r²SCAN", "program": "dft", "known_error": "On alloys and other crystals with few anions or none in our tests, it missed measured formation enthalpies by 0.05 eV per atom and volumes by 1.5% on average. Its competing phases and elements may have used any of our builds. Put on one zero, their energies agreed within 0.13 meV per atom in nine of ten, but about one magnetic run in fifty ended in another state."}, "notes": ["A learned potential took the relaxation's first steps, and DFT finished it. No distortion of lower symmetry was looked for, except any that an order of spins or orbitals brings, so the crystal may be unstable against one.", "The hull is built from a list of measured and predicted phases of these elements, in the same method. Most of those were relaxed by a learned potential and then loosely by DFT, which in a few left the potential's cell as it was.", "In our tests the cohesive energies of 22 transition metals missed by 0.4 eV per atom on average, and a compound carries its elements' errors in proportion.", "The states at the Fermi level are averaged over about 0.1 eV.", "The formation energy is relative to fcc Ca, hcp Mg and fcc Cu.", "Our list of phases has no other structure of this formula, so none was compared."], "values": {"formation_energy_eV_per_atom": -0.117, "energy_above_hull_meV_per_atom": 11, "cohesive_energy_eV_per_atom": 2.47, "band_gap_eV": 0.0, "states_at_fermi_level_per_eV_per_atom": 0.48, "unenhanced_sommerfeld_coefficient_mJ_per_K2_per_mol_of_atoms": 1.13, "density_g_per_cm3": 2.76, "volume_Å3_per_atom": 22.86, "magnetic_order": "none", "dimensions_of_bonding": 3, "is_polar": false, "nearest_neighbours_Å": {"Mg–Cu": 2.76, "Ca–Cu": 3.02}, "neighbours": {"Ca": "3 Cu (1 at 3.02 and 2 at 3.10 Å) and 10 Mg (2 at 3.41 and 8 at 3.46 Å)", "Mg": "3 Cu (2 at 2.76 and 1 at 2.77 Å), 4 Mg (2 at 3.06, 1 at 3.13 and 1 at 3.42 Å) and 5 Ca (1 at 3.41 and 4 at 3.46 Å)", "Cu": "6 Mg (4 at 2.76 and 2 at 2.77 Å) and 3 Ca (1 at 3.02 and 2 at 3.10 Å)"}, "lowest_mixture_of_other_formulas": [{"formula": "CaMg2", "space_group": "P6_3/mmc", "share_of_atoms": 0.667, "formation_energy_eV_per_atom": -0.131, "structure_is_from": "the Materials Project"}, {"formula": "CaMg2Cu9", "space_group": "P6_3/mmc", "share_of_atoms": 0.333, "formation_energy_eV_per_atom": -0.123, "structure_is_from": "OQMD"}], "energy_above_that_mixture_meV_per_atom": 11}, "structure": {"cell": {"a": 4.276, "b": 10.513, "c": 8.136}, "sites": [["Ca", "4c", 0, 0.0553, 0.25], ["Mg", "8f", 0, 0.3438, 0.0579], ["Cu", "4c", 0, 0.7683, 0.25]], "relaxed_in": "r²SCAN", "before_relaxation": {"source": "a calculated one from the Open Quantum Materials Database", "space_group": "Cmcm", "cell": {"a": 4.222, "b": 10.522, "c": 8.181}, "sites": [["Ca", "4c", 0, 0.0568, 0.25], ["Mg", "8f", 0, 0.3469, 0.0566], ["Cu", "4c", 0, 0.7686, 0.25]]}}, "notes_on_the_results": {"notes": ["The relaxed crystal is itself among the listed phases, one from OQMD.", "No moments survive from a start with parallel spins."]}, "run_times": {"relaxation_and_ground_state": ["The learned potential PET-MAD, first guess at the structure, which DFT may not use (8 atoms): 14 s on 4 vCPUs (Intel Xeon).", "r²SCAN single point, 4 runs (8 atoms): from 10 s (240 k-points, light settings) to 20 s (240 k-points, spin-polarised, light settings) on 4 vCPUs (AMD EPYC), summing to 62 s.", "r²SCAN relaxation, 2 runs (8 atoms, 5 steps): 14 s (240 k-points) and 16 s (480 k-points) on 16 vCPUs (AMD EPYC).", "r²SCAN single point with band energies (8 atoms, 240 k-points, bands at 222 k-points): 7 s on 16 vCPUs (AMD EPYC).", "Together these used 15 vCPU-minutes."]}}